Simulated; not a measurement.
{"reaction": "[Ge(H₂O)₄]²⁺ + H₃SiO₄⁻ ⇌ [Ge(H₃SiO₄)(H₂O)₂]⁺ + 2 H₂O", "what": "Binding of H₃SiO₄⁻, to give Ge(II) with 1 × silicate, at a net charge of +1", "ligand": {"name": "silicate", "as_a_neutral_molecule": "H₄SiO₄", "SMILES_without_its_movable_protons,_and_with_its_donors_numbered": "[O-:1][Si]([O-:2])([O-:3])[O-:4]"}, "about": "An equilibrium in water at 25 °C and infinite dilution, of the sort that decides what wet etches, cleans and polishes dissolve and keep in solution. A complex here has one central atom, and is given in its lowest form found, with whatever number of bound waters that has. Ions and ligands are crossed to fill series, so many of these species would really precipitate, polymerise or react further, or form too slowly to be seen, and none of that is considered.", "series": ["Binding of H₃SiO₄⁻, to give M(II) with 1 × silicate, at a net charge of +1", "Binding of L, with a charge of −1, to give Ge(II) with 1 × L, at a net charge of +1", "Binding of H₃SiO₄⁻, to give Ge(II) with n × silicate, at a net charge of +2 − n"], "method": {"solvent": "There are two models of the water, both inside a continuum. The fuller one gives each solute 12 explicit outer waters, beyond any that are bound to its centre. The other has no outer waters. The continuum has no hydrogen bonds, and hydrates small or highly charged ions too weakly, so without outer waters a reaction that neutralises charge is often too favourable by many powers of ten.", "structures": "The learned potential OrbMol-v2, with a cheap continuum and corrections from DFT, searched the number of bound waters, the donors, the protons' places, the shape and the conformation. The lowest forms were then relaxed in B3LYP-D4 by PySCF, in C-PCM water with SMD's radii, with def2-SVP on H to F, def2-TZVP on heavier atoms (less the main groups' f functions), and diffuse functions on N, chalcogens and halogens. They were ranked by their free energy in ωB97M-V, the main method, less 8 kJ/mol for each bound water, which is our estimate of its gain from outer waters. The lowest was given outer waters, as were any close second and any likely form with one or two more bound waters, which may last only among outer ones. The lowest of those was then taken, by that method and the potential's vibrations, or by DFT's own where those were in doubt. It's used in every method. The model with no outer waters uses the form from which that cluster was begun, which needn't be its own lowest. Except under its clusters, a species is described below as it is with no outer waters.", "outer_waters": "The learned potential searched about 250 arrangements of the outer waters on that form, and B3LYP-D4 relaxed the whole of the likeliest cluster in which the solute keeps its protons and ligands. Its vibrations are from one-sided differences of DFT's forces, less the potential's estimate of their anharmonic error. A solute X has the chemical potential of X(H₂O)₁₂, less that of (H₂O)₁₂ at a twelfth of the liquid's concentration. One minimum so stands for the liquid's many arrangements. Bound waters may come off as it relaxes, which leaves more than 12 outer ones, and those further ones are subtracted at water's own chemical potential. The solute's conformation isn't searched again among the waters, so it may keep an inner hydrogen bond that they would really open. A free ligand, or an ion with only water's ligands, usually has the mean of two or three independent searches. Any CCSD(T) value with outer waters is ωB97M-V's, plus what CCSD(T) changes in the reaction without them, in which each proton is for this counted as H₃O⁺ less H₂O. There is none if a species has another form among the waters.", "free_energies": "All methods share the terms for nuclear motion: a rigid rotor with B3LYP-D4's unscaled harmonic vibrations, from differences of its forces, with Grimme's free-rotor entropy for modes under about 100 cm⁻¹. Small imaginary wavenumbers, which waters' nearly free turns often give, count as real. The terms include the spin's multiplicity and the symmetry number, which for a complex and its clusters is that of its donors on the nearest ideal polyhedron, halved if it's chiral and its ligand isn't. A linear complex has the whole molecule's, if that is larger. Other forms, conformers and orbital degeneracy aren't counted. Solutes are at 1 mol/L, and water is the pure liquid.", "energies": "Final energies are single points by PySCF, in the def2-TZVPD basis with density fitting, in SMD's continuum of water at 25 °C, with SMD18's radii for Br and I and at least 2 Å for each metal. Elements past Kr have def2's scalar-relativistic core potentials, and there is no other relativity, no spin–orbit coupling and no counterpoise correction. The second continuum is C-PCM, with 1.2 times the van der Waals radii (1.32 Å for H, and at least 2.4 Å for metals) and no surface tensions. The values in a vacuum are on the same structures. There most ions with two or more negative charges don't bind their last electrons, which only the basis holds in. CCSD(T) is a composite estimate of its basis limit in a vacuum, with ωB97M-V's solvation energy added: Hartree–Fock in quadruple zeta, MP2's correlation extrapolated from triple and quadruple zeta (both by PySCF), and Psi4's DLPNO-CCSD(T) less its local MP2 in triple zeta, with its normal cut-offs, but for a tight one on pairs and looser ones on triples. The bases are jun-cc-pV(n+d)Z for H, B to F and Al to Cl, cc-pwCVnZ for the d block, and aug-cc-pwCVnZ less its highest diffuse shell for the heavier p block, with core potentials from Cu on. The d block's outer cores and the heavier p block's d shells are correlated, and other cores are frozen. On 14 small reactions of ours, the local approximation was 0.014 eV (0.6% of their mean size) from canonical CCSD(T) on average, and at most 0.04 eV (3%), and bound every complex a little too weakly.", "water": "With outer waters, a water molecule's chemical potential is the step from (H₂O)₁₂ to (H₂O)₁₃, by the means of about 16 searches of each. Without them, it's that of one molecule in the continuum, at 55.34 mol/L.", "properties": "Charges, spins and Wiberg's bond orders are of ωB97M-V's orbitals in SMD, in intrinsic atomic orbitals that are built on the free atoms' Hartree–Fock orbitals. The frontier levels are that calculation's too, where the lowest empty one is often a diffuse state, and the dipole is about the centre of mass.", "tests": "Of 464 species that were searched again with twice the starts, 13 came out over 14 kJ/mol lower with outer waters, which is 2.5 powers of ten in a constant, and 13 as much higher. The largest fall was 25 kJ/mol. Of 925 searches of outer waters on ions that had several, 1 ended over 25 kJ/mol above their middle one, or the lower of two. Such a stray is left out, but wouldn't be noticed in a complex with a ligand, which nearly always has only one. In 189 reactions with no outer waters, ωB97M-V/def2-QZVPPD was 2.9 kJ/mol from the main method on average (4.2% of their free energies' mean size). In 189 reactions with no outer waters, ωB97M-V by Psi4 was 0.9 kJ/mol from the main method on average (1.3% of their free energies' mean size).", "runs": "The runs below include those on rival forms, whose warnings needn't apply to the forms that are used."}, "doubts": ["Some of these results are doubtful; see the notes after them."], "results": [{"model": "with 12 outer waters", "equation": "[Ge(H₂O)₄]²⁺ + H₃SiO₄⁻ ⇌ [Ge(H₃SiO₄)(H₂O)₂]⁺ + 2 H₂O", "known_error": "Against 553 binding constants that were measured, or follow from measured constants, ωB97M-V's values with 12 outer waters were 2.5 powers of ten off on average (50% of their mean size), with a mean error of +1.8. The other methods' average misses were: PBE0-D3(BJ) 3.3, r²SCAN-D4 2.9, CCSD(T) 2.5 (on 131). Between like-charged cases that differ only in the ion or the ligand, the 2741 changes were off by 67% of their measured mean size, and 92% of the 1754 of a power of ten or more had the right sign. Within one oxidation state, the 2708 changes were off by 67% of their measured mean size, and 92% of the 1736 of a power of ten or more had the right sign. The check of ωB97M-V, whose marks were 2 powers of ten, 50% and 85%, was missed. For the 270 with a ligand that we class, like this one, as binding by one donor, the mean error was +0.3, with a standard deviation of 1.9. For the 137 with this case's charges, the mean error was +1.3, with a standard deviation of 2.0. For the 5 with this ligand, the mean error was −0.6, with a standard deviation of 1.7. Too few have this ion to give an error for those.", "scatter": "Independent searches of one solute's outer waters scatter by about 6 kJ/mol, which here is a standard deviation of about 1.4 in the value.", "log₁₀ K of binding": {"ωB97M-V": 9.9, "PBE0-D3(BJ)": 8.8, "r²SCAN-D4": 8.0}, "agreement": "The 3 methods agree in sign, and span 1.9, or 19% of ωB97M-V's value. They share the structures and the model of the water, whose errors aren't in that spread."}, {"model": "with no outer waters", "equation": "[Ge(H₂O)₄]²⁺ + H₃SiO₄⁻ ⇌ [Ge(H₃SiO₄)(H₂O)₃]⁺ + H₂O", "known_error": "Against 553 binding constants that were measured, or follow from measured constants, ωB97M-V's values with no outer waters were 9.3 powers of ten off on average (185% of their mean size), with a mean error of +9.3. The other methods' average misses were: PBE0-D3(BJ) 10.0, r²SCAN-D4 10.1, LC-ωPBE-D3(BJ) 10.4, CCSD(T) 9.1 (on 188). Between like-charged cases that differ only in the ion or the ligand, the 2741 changes were off by 121% of their measured mean size, and 93% of the 1754 of a power of ten or more had the right sign. Within one oxidation state, the 2708 changes were off by 120% of their measured mean size, and 93% of the 1736 of a power of ten or more had the right sign. The check of ωB97M-V, whose marks were 2 powers of ten, 50% and 85%, was missed. For the 270 with a ligand that we class, like this one, as binding by one donor, the mean error was +6.9, with a standard deviation of 5.1. For the 137 with this case's charges, the mean error was +7.7, with a standard deviation of 4.2. For the 5 with this ligand, the mean error was +8.7, with a standard deviation of 4.0. Too few have this ion to give an error for those.", "log₁₀ K of binding": {"ωB97M-V": 23.3, "PBE0-D3(BJ)": 24.3, "r²SCAN-D4": 24.3, "LC-ωPBE-D3(BJ)": 24.6, "CCSD(T)": 24.4}, "agreement": "The 5 methods agree in sign, and span 1.3, or 6% of ωB97M-V's value. They share the structures and the model of the water, whose errors aren't in that spread.", "in_another_continuum": {"ωB97M-V in C-PCM": 33.6}}], "free_energy's_parts_kJ_per_mol": {"ωB97M-V energy in a vacuum": -1093.3, "ωB97M-V SMD solvation": 936.1, "B3LYP-D4 nuclear motion, with spin and symmetry": 24.5, "total with no outer waters": -132.7, "ωB97M-V change to the model with outer waters": 76.4, "total with 12 outer waters": -56.3}, "species": [{"species": "[Ge(H₂O)₄]²⁺", "spin": "singlet", "coordination_number": 4, "shape": "distorted seesaw", "bonds_to_the_centre": [{"donor": "H₂O", "B3LYP-D4_lengths_Å": [2.044, 2.076, 2.271, 2.273], "ωB97M-V_bond_orders": [0.49, 0.47, 0.32, 0.33]}], "ωB97M-V_charges_e": {"Ge": 1.07, "H₂O, on average": 0.23}, "most_positive_proton": {"on": "O", "ωB97M-V_charge_e": 0.459, "B3LYP-D4_bond_length_Å": 0.976}, "ωB97M-V_levels_eV": {"highest filled": -10.765, "lowest empty": 0.534}, "ωB97M-V_dipole_D": 6.5, "ωB97M-V_SMD_solvation_energy_kJ_per_mol": -983.4, "CCSD_T1_diagnostic": 0.0112, "B3LYP-D4_zero_point_energy_kJ_per_mol": 257.7, "symmetry_number": 2, "searched": {"relaxations by the learned potential": 264, "constitutions ranked by DFT": 8, "forms that DFT began to relax": 6}, "other_forms": [{"form": "[Ge(H₂O)₅]²⁺", "spin": "singlet", "shape": "square pyramidal", "donors": {"H₂O": 5}, "free_energy_above_it_with_no_outer_waters_kJ_per_mol": {"ωB97M-V": 10.6, "PBE0-D3(BJ)": 9.4, "r²SCAN-D4": 7.6, "LC-ωPBE-D3(BJ)": 15.4}}, {"form": "[Ge(H₂O)₃]²⁺", "spin": "singlet", "shape": "trigonal pyramidal", "donors": {"H₂O": 3}, "free_energy_above_it_with_no_outer_waters_kJ_per_mol": {"ωB97M-V": 7.1, "PBE0-D3(BJ)": 8.3, "r²SCAN-D4": 10.9, "LC-ωPBE-D3(BJ)": 2.9}}], "its_clusters_with_outer_waters": [{"hydrogen_bonds_given_to_the_outer_waters": 8, "hydrogen_bonds_taken_from_them": 2, "ωB97M-V_charge_on_them_e": 0.69, "B3LYP-D4_bonds_to_the_centre_Å": {"H₂O": [2.003, 2.029, 2.2, 2.402]}, "ωB97M-V_chemical_potential_less_that_with_no_outer_waters_kJ_per_mol": -45.5}, {"its_form_in_this_cluster": {"form": "[Ge(H₂O)₃]²⁺", "spin": "singlet", "shape": "trigonal pyramidal", "donors": {"H₂O": 3}}, "hydrogen_bonds_given_to_the_outer_waters": 6, "hydrogen_bonds_taken_from_them": 0, "ωB97M-V_charge_on_them_e": 0.71, "B3LYP-D4_bonds_to_the_centre_Å": {"H₂O": [1.958, 1.982, 1.991]}, "ωB97M-V_chemical_potential_less_that_with_no_outer_waters_kJ_per_mol": -56.8}]}, {"species": "H₃SiO₄⁻", "spin": "singlet", "the_ligands'_movable_protons_are_on": {"O": 3}, "most_positive_proton": {"on": "O", "ωB97M-V_charge_e": 0.409, "B3LYP-D4_bond_length_Å": 0.968}, "ωB97M-V_most_negative_donor's_charge_e": -1.24, "ωB97M-V_levels_eV": {"highest filled": -9.673, "lowest empty": 0.75}, "ωB97M-V_dipole_D": 2.56, "ωB97M-V_SMD_solvation_energy_kJ_per_mol": -328.1, "CCSD_T1_diagnostic": 0.0133, "B3LYP-D4_zero_point_energy_kJ_per_mol": 118.1, "symmetry_number": 3, "searched": {"relaxations by the learned potential": 176, "constitutions ranked by DFT": 1, "forms that DFT began to relax": 5}, "its_clusters_with_outer_waters": [{"hydrogen_bonds_given_to_the_outer_waters": 3, "hydrogen_bonds_taken_from_them": 6, "ωB97M-V_charge_on_them_e": -0.26, "ωB97M-V_chemical_potential_less_that_with_no_outer_waters_kJ_per_mol": -28.3}, {"hydrogen_bonds_given_to_the_outer_waters": 3, "hydrogen_bonds_taken_from_them": 6, "ωB97M-V_charge_on_them_e": -0.26, "ωB97M-V_chemical_potential_less_that_with_no_outer_waters_kJ_per_mol": -24.0}, {"hydrogen_bonds_given_to_the_outer_waters": 3, "hydrogen_bonds_taken_from_them": 6, "ωB97M-V_charge_on_them_e": -0.25, "ωB97M-V_chemical_potential_less_that_with_no_outer_waters_kJ_per_mol": -29.5}]}, {"species": "[Ge(H₃SiO₄)(H₂O)₃]⁺", "spin": "singlet", "coordination_number": 4, "shape": "seesaw", "opposite_each_other": ["H₂O and H₂O"], "bonds_to_the_centre": [{"donor": "O of H₃SiO₄", "B3LYP-D4_lengths_Å": [1.841], "ωB97M-V_bond_orders": [0.76]}, {"donor": "H₂O", "B3LYP-D4_lengths_Å": [2.116, 2.203, 2.649], "ωB97M-V_bond_orders": [0.44, 0.36, 0.15]}], "ωB97M-V_charges_e": {"Ge": 0.98, "H₃SiO₄": -0.51, "H₂O, on average": 0.17}, "the_ligands'_movable_protons_are_on": {"O": 3}, "most_positive_proton": {"on": "O", "ωB97M-V_charge_e": 0.442, "B3LYP-D4_bond_length_Å": 0.973}, "ωB97M-V_levels_eV": {"highest filled": -10.119, "lowest empty": 0.572}, "ωB97M-V_dipole_D": 12.03, "ωB97M-V_SMD_solvation_energy_kJ_per_mol": -344.7, "CCSD_T1_diagnostic": 0.0123, "B3LYP-D4_zero_point_energy_kJ_per_mol": 320.1, "symmetry_number": 1, "searched": {"relaxations by the learned potential": 220, "constitutions ranked by DFT": 12, "forms that DFT began to relax": 9}, "other_forms": [{"form": "[Ge(H₃SiO₄)(H₂O)₂]⁺", "spin": "singlet", "shape": "trigonal pyramidal", "donors": {"O of H₃SiO₄": 1, "H₂O": 2}, "the_ligands'_movable_protons_are_on": {"O": 3}, "free_energy_above_it_with_no_outer_waters_kJ_per_mol": {"ωB97M-V": -5.4, "PBE0-D3(BJ)": -5.7, "r²SCAN-D4": -3.2, "LC-ωPBE-D3(BJ)": -8.4}}], "B3LYP-D4_harmonic_wavenumbers_cm⁻¹": "40 77 88 93 130 148 163 174 183 205 217 226 236 262 276 313 330 344 359 374 380 388 420 466 510 610 637 677 778 806 862 873 929 945 970 1029 1573 1575 1595 3224 3573 3710 3750 3757 3793 3801 3811 3829", "B3LYP-D4_atoms_Å": "Ge 0.000 0.000 0.000; O -0.962 1.494 0.481; Si -1.728 2.016 1.807; O -0.594 1.809 3.003; O -3.096 1.182 2.125; O -2.230 3.564 1.704; O 1.586 1.436 -0.524; O 0.943 -0.049 1.894; O -1.855 -1.235 1.433; H -0.834 1.939 3.933; H -2.968 0.217 2.002; H -1.569 4.266 1.607; H 1.677 2.185 0.094; H 2.478 1.056 -0.619; H 0.495 0.587 2.520; H 0.936 -0.924 2.321; H -1.463 -1.768 2.144; H -2.313 -1.875 0.864", "its_clusters_with_outer_waters": [{"its_form_in_this_cluster": {"form": "[Ge(H₃SiO₄)(H₂O)₂]⁺", "spin": "singlet", "shape": "trigonal pyramidal", "donors": {"O of H₃SiO₄": 1, "H₂O": 2}, "the_ligands'_movable_protons_are_on": {"O": 3}}, "hydrogen_bonds_given_to_the_outer_waters": 6, "hydrogen_bonds_taken_from_them": 3, "ωB97M-V_charge_on_them_e": 0.47, "B3LYP-D4_bonds_to_the_centre_Å": {"O of H₃SiO₄": [1.845], "H₂O": [2.062, 2.065]}, "ωB97M-V_chemical_potential_less_that_with_no_outer_waters_kJ_per_mol": -11.0}], "the_first_cluster's_B3LYP-D4_atoms_Å": "Ge 0.000 0.000 0.000; O -1.612 0.861 -0.255; Si -2.687 1.818 0.485; O -2.104 2.038 2.028; O -4.202 1.239 0.511; O -2.803 3.261 -0.288; O 1.052 1.748 -0.317; O 0.040 0.485 2.004; O -2.572 -2.171 1.928; H -2.738 1.981 2.805; H -4.423 0.555 1.209; H -1.929 3.698 -0.490; H 1.526 2.149 0.487; H 1.721 1.620 -1.063; H -0.738 1.072 2.220; H -0.019 -0.329 2.585; H -1.714 -2.045 2.381; H -2.375 -2.254 0.967; O -3.864 1.806 3.978; H -4.544 2.495 3.741; H -3.583 1.997 4.886; O -4.619 -0.474 2.496; H -3.850 -1.085 2.362; H -4.347 0.158 3.194; O -0.338 4.286 -0.545; H -0.250 4.459 0.418; H 0.174 3.462 -0.670; O -0.293 4.151 2.258; H -0.989 3.457 2.303; H -0.486 4.781 2.968; O -0.178 -1.745 3.417; H 0.565 -2.362 3.315; H -0.311 -1.659 4.375; O -1.513 -1.117 -2.955; H -1.849 -1.517 -3.771; H -0.537 -1.075 -3.077; O 2.593 1.294 -2.384; H 2.192 0.458 -2.725; H 3.515 1.072 -2.181; O -2.254 -2.655 -0.781; H -1.967 -2.090 -1.540; H -1.744 -3.473 -0.877; O -4.260 5.095 1.196; H -3.604 5.665 1.626; H -3.731 4.479 0.636; O 2.112 2.969 1.731; H 1.292 3.417 2.054; H 2.375 2.368 2.445; O -5.627 3.598 3.045; H -5.139 4.167 2.396; H -6.031 4.215 3.673; O 1.293 -1.009 -3.224; H 1.614 -1.736 -2.666; H 1.546 -1.264 -4.127"}], "notes_on_the_results": {"doubts": ["[Ge(H₃SiO₄)(H₂O)₃]⁺: In a cluster with outer waters: It has an imaginary wavenumber of 254i cm⁻¹, which was counted as real, so it may not be a minimum."]}, "run_times": ["a search by a learned potential (OrbMol-v2, with a cheap continuum), with single points by B3LYP-D4 in C-PCM water in PySCF, 3 runs (3 to 16 atoms): 18 to 67 s each on 8 vCPUs (AMD EPYC, Intel Xeon).", "relaxation of the likeliest forms by B3LYP-D4 in C-PCM water, in PySCF, 2 runs (16 to 21 atoms): 370 to 791 s each on 8 vCPUs (AMD EPYC, Intel Xeon).", "a search by a learned potential (OrbMol-v2, with a cheap continuum), with single points and forces by B3LYP-D4 in C-PCM water in PySCF (16 atoms): 80 s on 8 vCPUs (AMD EPYC).", "relaxation of the likeliest forms by B3LYP-D4 in C-PCM water, in PySCF, 2 runs (3 to 8 atoms): 17 to 177 s each on 4 vCPUs (AMD EPYC).", "vibrations by B3LYP-D4 in C-PCM water, in PySCF, 4 runs (3 to 13 atoms): 5 to 278 s each on 4 vCPUs (AMD EPYC, Intel Xeon).", "def2-TZVPD single points in PySCF, in four functionals in SMD water, and in ωB97M-V also in C-PCM and a vacuum, 12 runs (3 to 18 atoms): 11 to 544 s each on 4 vCPUs (AMD EPYC, Intel Xeon).", "vibrations by B3LYP-D4 in C-PCM water, in PySCF, 3 runs (15 to 18 atoms): 170 to 351 s each on 16 vCPUs (AMD EPYC, Intel Xeon).", "a search of outer waters by a learned potential (OrbMol-v2, with a cheap continuum), 9 runs (44 to 54 atoms): 609 to 1,049 s each on 32 vCPUs (AMD EPYC).", "relaxation with outer waters by B3LYP-D4 in C-PCM water, in PySCF, 9 runs (44 to 54 atoms): 348 to 2,127 s each on 16 vCPUs (AMD EPYC, Intel Xeon).", "def2-TZVPD single points in PySCF, in three functionals in SMD water, 8 runs (44 to 52 atoms): 546 to 1,017 s each on 16 vCPUs (AMD EPYC, Intel Xeon).", "vibrations with outer waters by B3LYP-D4 in C-PCM water, in PySCF, 9 runs (44 to 54 atoms): 926 to 4,445 s each on 32 vCPUs (AMD EPYC, Intel Xeon).", "a search by a learned potential (OrbMol-v2, with a cheap continuum), with single points and forces by B3LYP-D4 in C-PCM water in PySCF (21 atoms): 193 s on 16 vCPUs (AMD EPYC).", "def2-TZVPD single points in PySCF, in three functionals in SMD water (54 atoms): 696 s on 32 vCPUs (AMD EPYC)."]}